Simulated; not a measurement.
{"material": "I4₁md NbP(001) on P4/mmm TiAlN₂(001) [rock salt (100)]", "family": "joints between two conductors", "design": {"substrate": "TiAlN2", "film": "NbP", "fit": 1}, "method": "One abrupt interface between two stoichiometric slabs in vacuum, at 0 K, with the film strained to the substrate. Indices are on the axes of each space group's standard setting. Each crystal was relaxed beforehand in r²SCAN+rVV10 in VASP. The learned potential PET-MAD ranked its faces and endings, and with D3 chose the arrangement, and but for magnetic metals and some other magnets set the film's thinning and inner displacements and each slab's far face, which DFT holds as they are. On earlier builds of our DFT code (PAW, 480 eV, dipole correction), r²SCAN+rVV10 first relaxed up to 6 Å on each side of the interface, and the same atoms of each slab alone, for up to three pairs of endings. The reported pair is the one that then had the highest work of separation less the cost of its two cuts, which is the potential's less what the bare slabs gain in DFT. The (001) of NbP is cut with its metal outermost. Wherever its bare slab's outer plane isn't yet wholly of P, the method starts that slab again with its outer bilayer slid and turned over, so that each Nb lies over an atom of P in the next bilayer, and each P over one of Nb. The film is then joined to the substrate again. PET-MAD, with D3, tries 48 placings of the two relaxed slabs as rigid bodies, and r²SCAN+rVV10 relaxes the best. That cell ends 0.37 J/m² below the first, so it's reported, and its positions from the learned potential are that placing's. In the reported joined cell, NbP's outer plane is wholly of P. The other bare slab is the search's own, and may not be its lowest.", "check_against_measurements": {"summary": "The works were compared with published values for 30 pairs. The 6 pairs of solid elements, whose values rest on estimated surface energies, were 0.27 J/m² off (root mean square), but the 24 of a metal on a carbide, nitride or boride, mostly measured as liquid drops and then raised by 28% (the median by which the solid metals' calculated surface energies exceed their liquids' measured surface tensions), were 1.3 J/m² too high on average, and their differences hardly beat predicting none (1.15 against 1.26 J/m²). The work functions of 41 faces, nearly all of elements, were 0.31 eV off, and 0.11 eV too low on average. Works between other compounds, and the distance, are unchecked. About a fifth of the library was added after this comparison: most of its magnets, ordered alloys and semimetals, every crystal of over 24 atoms, and those with Pr, Nd or a noble gas.", "properties": {"work of separation": {"bar": "missed, with an error in a change of 1.18 J/m², against a bar of 0.45 and 1.44 for predicting no change", "least_change_taken_as_resolved": "1.45 J/m²"}, "contact potential": {"bar": "missed, with an error in a change of 0.41 eV, against a bar of 0.30 and 0.82 for predicting no change", "least_change_taken_as_resolved": "0.45 eV"}}}, "warnings": ["Under this face, TiAlN₂'s ordered cell has planes with unlike shares of Al and Ti, where a random alloy's are alike. So its bare levels and the values belong to this ordering and ending, and needn't be the alloy's.", "TiAlN₂ is a small ordered cell, which stands for a crystal whose mixed atoms are usually disordered.", "Nothing tests how far the two crystals would react in time, or whether this interface could be grown. Other faces, endings or oxygen contents can give very different values."], "caution": "Some of these results are doubtful; see the notes after them.", "substrate": {"formula": "TiAlN2", "space_group": "P4/mmm", "lattice_lengths_A": [2.923, 2.923, 4.207], "face": "(001)", "cells_in_the_ending": 1, "outer_planes_before_relaxing": "TiN, AlN at 2.1 Å", "on_the_relaxed_bare_face": "each element's outermost atom lies at a depth of 0.0 Å for N, 0.0 Å for Ti and 2.1 Å for Al", "bare_work_function_eV": 1.65}, "film": {"formula": "NbP", "space_group": "I4_1md", "lattice_lengths_A": [3.334, 3.334, 11.399], "face": "(001)", "cells_in_the_ending": 1, "outer_planes_before_relaxing": "Nb, P at 0.9 Å, Nb at 2.8 Å", "on_the_relaxed_bare_face": "each element's outermost atom lies at a depth of 0.0 Å for P and 0.9 Å for Nb", "note": "The lattice lengths are the unstrained crystal's, and the bare levels the strained film's.", "bare_work_function_eV": 4.61}, "fit": "4 cells of NbP(001) on 5 of TiAlN₂(001), with [100] along [120], in 42.7 Å² and 100 atoms; the film is strained by −2.0% and −2.0% in the plane and +1.9% along its normal", "values": {"work_of_separation_J_per_m2": 2.04, "shortest_distance_across_A": 2.47, "contact_potential_eV": 2.96}, "standard_errors": {}, "definitions": {"work_of_separation_J_per_m2": "The energy to part the interface into two relaxed slabs, with the film still strained.", "shortest_distance_across_A": "The shortest distance between an atom of the substrate and one of the film.", "contact_potential_eV": "The film's work function less the substrate's, on the bare faces that join."}, "search": ["the learned potential PET-MAD, with D3's dispersion, relaxed 32 placings of 2 pairs of endings, and has a work of separation of 2.97 J/m² for the first joined cell, against its own bare slabs", "TiAlN₂ ends, before relaxing and in one cell of its face, in TiN, AlN at 2.1 Å", "NbP ends, before relaxing and in one cell of its face, in Nb, P at 0.9 Å, Nb at 2.8 Å", "TiAlN₂'s indices are on its ordered cell's axes, and its (001) is the (100) face of its parent rock salt"], "other_endings": ["ranked 0.64 J/m² behind, before the first pair was started again, was the pair with TiAlN₂ ending in AlN, TiN at 2.1 Å", "only the first pair of endings was started again, so the others' values aren't given"], "bonding": "shortest distance across 2.47 Å (P–Ti, the film's atom first); contacts within 1.17 times their covalent radii and 0.7 Å of both atoms' shortest: P–Ti 11.7 per nm² at 2.47–3.05 Å, Nb–Ti 2.3 per nm² at 3.29 Å", "structure": {"cell_A": [[2.923, 5.847, 0.0], [-5.847, 2.923, 0.0], [0.0, 0.0, 40.32]], "symbols": "Al N Ti N Al N Ti N Al N Ti N Al N Ti N Al N Ti N Al N Ti N Al N Ti N Al N Ti N Al N Ti N Al N Ti N Al N Ti N Al N Ti N Al N Ti N Al N Ti N Al N Ti N P Nb P Nb P Nb P Nb P Nb P Nb P Nb P Nb P Nb P Nb P Nb P Nb P Nb P Nb P Nb P Nb P Nb P Nb P Nb P Nb", "substrate_atoms": 60, "positions_from_the_learned_potential_A": [[-2.92, 2.93, 7.45], [-1.47, 4.39, 7.36], [-1.46, 4.38, 9.52], [-2.92, 2.92, 9.53], [-2.92, 2.92, 11.6], [-1.46, 4.39, 11.6], [-1.46, 4.38, 13.69], [-2.92, 2.92, 13.7], [-2.92, 2.92, 15.78], [-1.46, 4.38, 15.79], [-1.46, 4.38, 17.82], [-2.92, 2.92, 17.86], [-2.92, 5.85, 7.45], [-1.47, 7.31, 7.36], [-1.46, 7.31, 9.52], [-2.92, 5.85, 9.53], [-2.92, 5.85, 11.6], [-1.46, 7.31, 11.6], [-1.46, 7.31, 13.69], [-2.92, 5.85, 13.7], [-2.92, 5.85, 15.78], [-1.46, 7.31, 15.79], [-1.46, 7.31, 17.82], [-2.92, 5.85, 17.86], [-0.0, 0.0, 7.45], [-4.39, 4.39, 7.36], [-4.39, 4.38, 9.52], [2.92, 5.85, 9.53], [0.0, 0.0, 11.6], [-4.39, 4.39, 11.6], [-4.39, 4.39, 13.69], [2.92, 5.85, 13.7], [-2.92, 8.77, 15.78], [-4.38, 4.38, 15.79], [-4.38, 4.38, 17.82], [2.92, 5.85, 17.86], [-0.0, 2.93, 7.45], [1.46, 4.39, 7.36], [1.46, 4.38, 9.52], [-0.0, 2.92, 9.53], [0.0, 2.92, 11.6], [1.46, 4.39, 11.6], [1.46, 4.38, 13.69], [0.0, 2.92, 13.7], [0.0, 2.92, 15.78], [1.46, 4.38, 15.79], [1.46, 4.38, 17.82], [0.0, 2.92, 17.86], [-0.0, 5.85, 7.45], [-1.47, 1.46, 7.36], [-1.46, 1.46, 9.52], [-0.0, 5.85, 9.53], [0.0, 5.85, 11.6], [-1.46, 1.46, 11.6], [-1.46, 1.46, 13.69], [0.0, 5.85, 13.7], [0.0, 5.85, 15.78], [-1.46, 1.46, 15.79], [-1.46, 1.46, 17.82], [0.0, 5.85, 17.86], [-2.33, 5.96, 32.96], [-0.13, 6.69, 32.02], [-3.78, 6.69, 30.08], [-1.59, 7.42, 29.08], [-4.51, 5.24, 27.18], [-2.32, 5.96, 26.2], [-3.05, 4.5, 24.29], [-0.86, 5.23, 23.35], [-0.86, 5.23, 20.6], [-0.13, 3.04, 21.52], [-3.79, 3.04, 32.96], [-1.59, 3.77, 32.02], [-5.25, 3.77, 30.08], [-3.05, 4.5, 29.08], [-3.05, 8.16, 27.18], [-3.78, 3.04, 26.2], [-1.59, 7.43, 24.29], [-2.32, 2.31, 23.35], [-5.24, 3.77, 20.6], [1.33, 5.96, 21.52], [0.6, 4.5, 32.96], [-3.05, 8.15, 32.02], [-0.86, 5.23, 30.08], [1.33, 5.96, 29.08], [-1.59, 3.77, 27.18], [0.6, 4.5, 26.2], [-0.13, 3.04, 24.29], [-3.78, 6.7, 23.35], [-2.32, 2.31, 20.6], [-3.05, 4.5, 21.52], [-0.86, 1.58, 32.96], [-4.52, 5.23, 32.02], [-2.32, 2.31, 30.08], [-0.13, 3.04, 29.08], [-0.13, 6.7, 27.18], [-0.86, 1.58, 26.2], [1.33, 5.96, 24.29], [-5.24, 3.77, 23.35], [-3.78, 6.7, 20.6], [-1.59, 7.43, 21.52]], "relaxed_positions_A": [[-2.92, 2.93, 7.45], [-1.47, 4.39, 7.36], [-1.46, 4.38, 9.52], [-2.92, 2.92, 9.53], [-2.92, 2.92, 11.6], [-1.46, 4.39, 11.6], [-1.46, 4.38, 13.72], [-2.93, 2.92, 13.67], [-2.91, 2.92, 15.85], [-1.46, 4.37, 15.76], [-1.52, 4.37, 18.17], [-2.96, 2.92, 17.75], [-2.92, 5.85, 7.45], [-1.47, 7.31, 7.36], [-1.46, 7.31, 9.52], [-2.92, 5.85, 9.53], [-2.92, 5.85, 11.6], [-1.46, 7.31, 11.6], [-1.46, 7.31, 13.72], [-2.92, 5.85, 13.67], [-2.93, 5.83, 15.84], [-1.46, 7.31, 15.75], [-1.46, 7.3, 17.99], [-2.89, 5.84, 17.75], [-0.0, 0.0, 7.45], [-4.39, 4.39, 7.36], [-4.39, 4.38, 9.52], [2.92, 5.85, 9.53], [0.0, 0.0, 11.6], [-4.39, 4.39, 11.6], [-4.39, 4.39, 13.72], [2.92, 5.84, 13.67], [-2.93, 8.79, 15.84], [-4.39, 4.4, 15.76], [-4.35, 4.4, 18.15], [2.93, 5.82, 17.74], [-0.0, 2.93, 7.45], [1.46, 4.39, 7.36], [1.46, 4.38, 9.52], [-0.0, 2.92, 9.53], [0.0, 2.92, 11.6], [1.46, 4.39, 11.6], [1.45, 4.38, 13.72], [0.0, 2.92, 13.65], [-0.01, 2.92, 15.91], [1.45, 4.38, 15.77], [1.45, 4.43, 18.09], [-0.01, 2.93, 17.85], [-0.0, 5.85, 7.45], [-1.47, 1.46, 7.36], [-1.46, 1.46, 9.52], [-0.0, 5.85, 9.53], [0.0, 5.85, 11.6], [-1.46, 1.46, 11.6], [-1.46, 1.47, 13.71], [0.0, 5.85, 13.67], [0.0, 5.84, 15.85], [-1.45, 1.47, 15.76], [-1.44, 1.42, 18.21], [-0.0, 5.88, 17.75], [-2.29, 5.9, 32.77], [-0.09, 6.63, 31.83], [-3.75, 6.63, 29.89], [-1.56, 7.36, 28.89], [-4.48, 5.17, 26.98], [-2.28, 5.9, 26.0], [-3.01, 4.44, 24.1], [-0.83, 5.16, 23.16], [-0.82, 5.2, 20.39], [-0.09, 2.99, 21.36], [-3.75, 2.98, 32.77], [-1.56, 3.71, 31.83], [-5.21, 3.7, 29.89], [-3.02, 4.44, 28.89], [-3.02, 8.1, 26.98], [-3.75, 2.98, 26.0], [-1.55, 7.36, 24.09], [-2.27, 2.24, 23.16], [-5.23, 3.69, 20.36], [1.38, 5.9, 21.33], [0.63, 4.44, 32.77], [-3.02, 8.09, 31.83], [-0.83, 5.17, 29.89], [1.37, 5.9, 28.89], [-1.55, 3.71, 26.98], [0.64, 4.44, 26.0], [-0.09, 2.98, 24.1], [-3.75, 6.63, 23.16], [-2.29, 2.26, 20.37], [-3.02, 4.44, 21.32], [-0.83, 1.52, 32.77], [-4.48, 5.17, 31.83], [-2.29, 2.24, 29.89], [-0.09, 2.97, 28.89], [-0.09, 6.63, 26.98], [-0.82, 1.52, 26.0], [1.37, 5.9, 24.1], [-5.2, 3.72, 23.16], [-3.71, 6.63, 20.36], [-1.54, 7.37, 21.28]], "largest_force_eV_per_A": 0.094}, "notes_on_the_results": {"warnings": ["The joined cell has rearranged, moving an atom of Nb in NbP by 2.0 Å, and another search could end elsewhere.", "Alone, the slab of NbP has rearranged, moving an atom of Nb by 2.0 Å, much as in the joined cell. Its bare levels are that slab's, and the work is measured against it.", "The new slab is one more start, and not a search of the face's reconstructions, and the second joined cell is one more placing. A lower joined cell would have a higher work, and could have another line-up and dipole. The comparison with measurements had each search's own bare slabs and joined cell, so it doesn't test a work that is found this way.", "The pairs of endings were ranked before this one was started again, and another could come first if it were too. The standard errors don't allow for that, or for a tie between endings."]}, "run_times": ["structure search with the learned potential PET-MAD and D3 (100 atoms): 161 s on 16 vCPUs (AMD EPYC).", "r²SCAN+rVV10 relaxation of a slab in our DFT code, 5 runs (40 to 100 atoms): 97 to 323 s each on 16 vCPUs (Intel Xeon).", "r²SCAN+rVV10 single point of a slab in our DFT code, 5 runs (40 to 100 atoms): 66 to 219 s each on 16 vCPUs (Intel Xeon).", "r²SCAN+rVV10 single point of a slab in our DFT code, 2 runs (100 atoms): 176 to 190 s each on 16 vCPUs (AMD EPYC, Intel Xeon).", "r²SCAN+rVV10 single point of a slab in our DFT code, 3 runs (40 to 60 atoms): 51 to 193 s each on 8 vCPUs (AMD EPYC, Intel Xeon).", "r²SCAN+rVV10 relaxation of a slab in our DFT code (40 atoms): 113 s on 8 vCPUs (AMD EPYC).", "search of a film's placings with the learned potential PET-MAD and D3 (100 atoms): 61 s on 16 vCPUs (AMD EPYC).", "r²SCAN+rVV10 relaxation of a slab in our DFT code (100 atoms): 1,363 s on 16 vCPUs (Intel Xeon)."]}